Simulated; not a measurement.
{"formula": "PdGa", "space_group": "P2_13", "property": "sound speeds, the Debye temperature, and rough estimates of the thermal conductivity", "method": {"name": "Christoffel's equation for sound, starting from the crystal as relaxed in revPBE", "program": "dft", "run_in": "revPBE", "by_quantity": ["Debye temperature, longitudinal speed of sound, transverse speed of sound: revPBE, from the elastic constants"], "in_general": "The elastic constants, from strained cells in the ground state's own method, give the speeds and the Debye temperature. Cahill's model gives the conductivity of a glass, and Slack's formula a rough one for the crystal, with no scattering calculated and the anharmonicity guessed from Poisson's ratio. In our test on 51 measured crystals, with r²SCAN's elastic constants, Slack's was typically off by a factor of 2.6, either way. The ground state's own program gives the stresses. Our own scripts fit the elastic constants to them, and apply the published formulas."}, "structure": {"cell": {"a": 4.993}, "sites": [["Pd", "4a", 0.3593, 0.3593, 0.3593], ["Ga", "4a", 0.6573, 0.6573, 0.6573]], "relaxed_in": "revPBE", "starting_structure": "a measured one from the Crystallography Open Database"}, "values": {"longitudinal_sound_speed_of_a_polycrystal_in_km/s": 4.41, "shear_sound_speed_of_a_polycrystal_in_km/s": 2.26, "Debye_mean_of_the_sound_speeds_in_km/s": 2.53, "highest_sound_speed_in_any_direction_in_km/s": 4.44, "lowest_sound_speed_in_any_direction_in_km/s": 2.24, "acoustic_impedance_of_a_polycrystal_in_MRayl": 41.5, "Debye_temperature_from_the_elastic_constants_in_K": 302, "least_lattice_thermal_conductivity_at_300_K_by_Cahill's_model_in_W/(m_K)": 0.74, "lattice_thermal_conductivity_at_300_K_by_Slack's_formula_in_W/(m_K)": null}, "notes_on_the_results": {"notes": ["Sound, from the elastic constants by the DFT code's revPBE: in a polycrystal 4.41 km/s lengthwise and 2.26 in shear, from a bulk modulus of 119 GPa, a shear modulus of 48.1 GPa and a density of 9.40 g/cm³. Its acoustic impedance is 41.5 MRayl.", "The three waves' speeds in km/s are 4.44, 2.24 and 2.24 along a. Over all directions they range from 2.24 to 4.44.", "Debye temperature: 302 K, from a mean speed of 2.53 km/s, which is over the single crystal's directions and weights the slowest waves most.", "Cahill's model gives 0.74 W/(m K) at 300 K for the conductivity that its lattice would have as a glass, which is roughly the least that it could have.", "In revPBE it is a metal, whose electrons carry and scatter heat, so Slack's estimate is left out."]}, "run_times": {"this_calculation": ["revPBE relaxation in a fixed cell for the elastic constants, 2 runs (8 atoms, 14×14×14 k-mesh, 4 steps): 98 s to 2.4 min each on 16 vCPUs (AMD EPYC)."]}}